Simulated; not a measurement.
{"formula": "Dy2Mo3Si4", "space_group": "P2_1/c", "property": "electric field gradients and quadrupole couplings", "method": {"name": "r²SCAN", "program": "our DFT code", "known_error": "In our tests on 74 crystals, 83 quadrupole couplings of various elements lay typically 10% from the measured ones, and within 25% four times in five, though small ones can be far off."}, "notes": ["The gradients are for atoms at rest. Vzz is the tensor's principal value of largest size. A coupling is the size of eQVzz/h, for the isotope's tabulated quadrupole moment Q (Stone, IAEA, INDC(NDS)-0833, 2021). A site's number counts its element's sites in the structure's order.", "In our tests on five metals of lanthanides with 4f in the core, each relaxed in both codes, our DFT code's and VASP's gradients at atoms other than the lanthanide and Pt differed by up to a quarter, and small ones and their asymmetries by more.", "Any hyperfine field from the 4f moments of Dy is left out.", "The remaining notes are on the crystal's structure and ground state.", "Dy is calculated as trivalent, with its 4f electrons held in the core, so their moment and levels are left out. Its PAW file is pslibrary's, regenerated with an added f projector that was set by agreement with VASP."], "caution": "Some of these results are doubtful; see the notes after them.", "values": {"sites": {"Dy": {"Vzz_1e21_V_per_m2": null}, "Mo1": {"Vzz_1e21_V_per_m2": 2.9, "asymmetry": 0.17, "Vzz_axis": "at 78° to its shortest bond (to Si)", "isotope": "95Mo", "quadrupole_coupling_size_MHz": 1.54, "highest_NQR_line_MHz": 0.46}, "Mo2": {"Vzz_1e21_V_per_m2": 4.11, "asymmetry": 0.36, "Vzz_axis": "at 47° to its shortest bond (to Si)", "isotope": "95Mo", "quadrupole_coupling_size_MHz": 2.19, "highest_NQR_line_MHz": 0.641}, "Si1": {"Vzz_1e21_V_per_m2": 2.16, "asymmetry": 0.5}, "Si2": {"Vzz_1e21_V_per_m2": 2.12, "asymmetry": 0.88}}}, "structure": {"cell": {"a": 6.84, "b": 6.902, "c": 6.726, "beta": 108.89}, "sites": [["Dy", "4e", 0.3089, 0.1698, 0.4376], ["Mo", "2a", 0, 0, 0], ["Mo", "4e", 0.2498, 0.6628, 0.2513], ["Si", "4e", 0.0051, 0.6312, 0.8724], ["Si", "4e", 0.4099, 0.5451, 0.6313]], "relaxed_in": "r²SCAN", "starting_structure": "a calculated one from the Materials Project"}, "ground_state": {"method": "r²SCAN", "program": "our DFT code", "energy_above_hull_meV_per_atom": 5, "magnetic_order_without_4f_moments": "none"}, "notes_on_the_results": {"notes": ["In 10²¹ V/m², Vzz comes out as +7.2 (asymmetry 0.62) at Dy. That isn't given as a value, since the 4f electrons are frozen as a round shell, which leaves out their own gradient.", "By Löwdin's projections, Mo1's d orbitals hold 5.37 electrons, and dxy + dx²−y² − (dxz + dyz)/2 − dz² is +0.03, with z along the axis of Vzz; Mo2's d orbitals hold 5.50 electrons, and dxy + dx²−y² − (dxz + dyz)/2 − dz² is +0.03, with z along the axis of Vzz. These counts move charge from anions to cations, so they compare only between sites with like neighbours, and to about 0.03 electron. A positive imbalance makes Vzz more positive, but uneven p orbitals, which aren't counted, often outweigh it.", "At Si1 and Si2, a coarser mesh of k-points may change the gradient by up to a quarter, or by 0.04 × 10²¹ V/m² where it is small.", "Where the asymmetry is near 1, Vzz's sign and axis say little.", "The remaining notes are on the crystal's structure and ground state.", "The crystal lies 5 meV per atom above another structure of this formula, one built by analogy with a form of Lu₂Mo₃Si₄, in space group Pnma."]}, "run_times": {"this_property": ["Our DFT code, r²SCAN single point with electric field gradients, 2 runs (18 atoms): 19 s (336 k-points) and 34 s (640 k-points) on 16 vCPUs (AMD EPYC).", "Our DFT code, r²SCAN single point (18 atoms, 336 k-points): 22 s on 16 vCPUs (AMD EPYC).", "Together these used 20 vCPU-minutes."]}}